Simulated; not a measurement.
{"series": "on several surfaces: first SiCl₄ binds at X–H and loses Cl as HCl; and in this step an H atom takes the grafted group's Cl, as HCl", "what_changes": "the surface", "about": "These values are gathered from the members' own records, and the series may have further members that aren't given here. A pair of members is compared in the methods that have both. The methods disagree on it if two put it in opposite orders, each by more than any stated margin, and it's otherwise too close to tell if one is within that margin. Signs are counted likewise. A percentage is null where the mean size is within the margin. Agreement between methods doesn't show that they're right.", "quantities": [{"quantity": "the barrier from the lowest earlier minimum on the surface to the saddle, in eV", "methods_and_checks": ["Plane-wave PAW DFT on slabs in the DFT code, with no zero-point terms. A learned potential proposed the structures, r²SCAN+rVV10 converged them, and any other method is a single point on those. This sort of step hasn't been checked against measurements. Where 17 of our saddles' energies from the gas were set against experiments, mostly for small molecules on silicon and metals, r²SCAN+rVV10 was off by 0.38 eV on average (70% of their mean size), and too low in 16. On the same structures the error was 0.30 eV (55%) in rev-vdW-DF2, 0.28 eV (51%) in RPBE. RPBE has no dispersion term, so can put a state that dispersion binds, as it does a large adsorbed molecule, far too high. The methods' agreement is therefore also counted without it. A value “on a cluster” is a hybrid's on the slab, corrected to the named method on a cluster that is cut from it, and so isn't independent of that hybrid's."], "members": [{"member": "α-cristobalite SiO₂(101) with 4.9 single silanols per nm²", "note": "Its radical was aimed by rule, with no wider search.", "r²SCAN+rVV10": 0.58, "CCSD(T) on a cluster": 0.87, "HSE06-D3(BJ)": 0.68, "rev-vdW-DF2": 0.4, "RPBE": 0.43, "ωB97M-V": 0.86}, {"member": "β-Si₃N₄(0001) with 6.0 NH₂ and 6.0 NH per nm²", "note": "Its own record lists a doubt. Its radical was aimed by rule, with no wider search.", "r²SCAN+rVV10": 0.59, "CCSD(T) on a cluster": 0.85, "HSE06-D3(BJ)": 0.66, "rev-vdW-DF2": 0.41, "RPBE": 0.34, "ωB97M-V": 0.84}], "agreement": {"margin": 0.03, "all methods but CCSD(T) on a cluster and RPBE": {"on_each_member's_sign": {"agree": 2, "disagree": 0}, "on_each_pair's_order": {"agree": 0, "disagree": 0, "too_close_to_tell": 1}}, "all methods": {"on_each_member's_sign": {"agree": 2, "disagree": 0}, "on_each_pair's_order": {"agree": 0, "disagree": 0, "too_close_to_tell": 1}}, "HSE06-D3(BJ) against r²SCAN+rVV10": {"on_each_member's_sign": {"agree": 2, "disagree": 0}, "on_each_pair's_order": {"agree": 0, "disagree": 0, "too_close_to_tell": 1}, "mean_difference": 0.085, "mean_absolute_difference_as_percent_of_the_mean_size": 14.5, "mean_absolute_difference_in_changes_between_members_as_percent_of_their_mean_size": null}, "rev-vdW-DF2 against r²SCAN+rVV10": {"on_each_member's_sign": {"agree": 2, "disagree": 0}, "on_each_pair's_order": {"agree": 0, "disagree": 0, "too_close_to_tell": 1}, "mean_difference": -0.18, "mean_absolute_difference_as_percent_of_the_mean_size": 30.8, "mean_absolute_difference_in_changes_between_members_as_percent_of_their_mean_size": null}, "ωB97M-V against r²SCAN+rVV10": {"on_each_member's_sign": {"agree": 2, "disagree": 0}, "on_each_pair's_order": {"agree": 0, "disagree": 0, "too_close_to_tell": 1}, "mean_difference": 0.265, "mean_absolute_difference_as_percent_of_the_mean_size": 45.3, "mean_absolute_difference_in_changes_between_members_as_percent_of_their_mean_size": null}, "CCSD(T) on a cluster against r²SCAN+rVV10": {"on_each_member's_sign": {"agree": 2, "disagree": 0}, "on_each_pair's_order": {"agree": 0, "disagree": 0, "too_close_to_tell": 1}, "mean_difference": 0.275, "mean_absolute_difference_as_percent_of_the_mean_size": 47.0, "mean_absolute_difference_in_changes_between_members_as_percent_of_their_mean_size": null}, "RPBE against r²SCAN+rVV10": {"on_each_member's_sign": {"agree": 2, "disagree": 0}, "on_each_pair's_order": {"agree": 0, "disagree": 0, "too_close_to_tell": 1}, "mean_difference": -0.2, "mean_absolute_difference_as_percent_of_the_mean_size": 34.2, "mean_absolute_difference_in_changes_between_members_as_percent_of_their_mean_size": null}}}, {"quantity": "the largest rise on the whole way from the reactants to the products, any desorption included, in eV", "methods_and_checks": ["Plane-wave PAW DFT on slabs in the DFT code, with no zero-point terms. A learned potential proposed the structures, r²SCAN+rVV10 converged them, and any other method is a single point on those. This sort of step hasn't been checked against measurements. Where 17 of our saddles' energies from the gas were set against experiments, mostly for small molecules on silicon and metals, r²SCAN+rVV10 was off by 0.38 eV on average (70% of their mean size), and too low in 16. On the same structures the error was 0.30 eV (55%) in rev-vdW-DF2, 0.28 eV (51%) in RPBE. RPBE has no dispersion term, so can put a state that dispersion binds, as it does a large adsorbed molecule, far too high. The methods' agreement is therefore also counted without it. A value “on a cluster” is a hybrid's on the slab, corrected to the named method on a cluster that is cut from it, and so isn't independent of that hybrid's."], "members": [{"member": "α-cristobalite SiO₂(101) with 4.9 single silanols per nm²", "note": "Its radical was aimed by rule, with no wider search.", "r²SCAN+rVV10": 0.58, "CCSD(T) on a cluster": 0.89, "HSE06-D3(BJ)": 0.68, "rev-vdW-DF2": 0.4, "RPBE": 0.5, "ωB97M-V": 0.88}, {"member": "β-Si₃N₄(0001) with 6.0 NH₂ and 6.0 NH per nm²", "note": "Its own record lists a doubt. Its radical was aimed by rule, with no wider search.", "r²SCAN+rVV10": 0.59, "CCSD(T) on a cluster": 0.88, "HSE06-D3(BJ)": 0.66, "rev-vdW-DF2": 0.41, "RPBE": 0.44, "ωB97M-V": 0.88}], "agreement": {"margin": 0.03, "all methods but CCSD(T) on a cluster and RPBE": {"on_each_member's_sign": {"agree": 2, "disagree": 0}, "on_each_pair's_order": {"agree": 0, "disagree": 0, "too_close_to_tell": 1}}, "all methods": {"on_each_member's_sign": {"agree": 2, "disagree": 0}, "on_each_pair's_order": {"agree": 0, "disagree": 0, "too_close_to_tell": 1}}, "HSE06-D3(BJ) against r²SCAN+rVV10": {"on_each_member's_sign": {"agree": 2, "disagree": 0}, "on_each_pair's_order": {"agree": 0, "disagree": 0, "too_close_to_tell": 1}, "mean_difference": 0.085, "mean_absolute_difference_as_percent_of_the_mean_size": 14.5, "mean_absolute_difference_in_changes_between_members_as_percent_of_their_mean_size": null}, "rev-vdW-DF2 against r²SCAN+rVV10": {"on_each_member's_sign": {"agree": 2, "disagree": 0}, "on_each_pair's_order": {"agree": 0, "disagree": 0, "too_close_to_tell": 1}, "mean_difference": -0.18, "mean_absolute_difference_as_percent_of_the_mean_size": 30.8, "mean_absolute_difference_in_changes_between_members_as_percent_of_their_mean_size": null}, "ωB97M-V against r²SCAN+rVV10": {"on_each_member's_sign": {"agree": 2, "disagree": 0}, "on_each_pair's_order": {"agree": 0, "disagree": 0, "too_close_to_tell": 1}, "mean_difference": 0.295, "mean_absolute_difference_as_percent_of_the_mean_size": 50.4, "mean_absolute_difference_in_changes_between_members_as_percent_of_their_mean_size": null}, "CCSD(T) on a cluster against r²SCAN+rVV10": {"on_each_member's_sign": {"agree": 2, "disagree": 0}, "on_each_pair's_order": {"agree": 0, "disagree": 0, "too_close_to_tell": 1}, "mean_difference": 0.3, "mean_absolute_difference_as_percent_of_the_mean_size": 51.3, "mean_absolute_difference_in_changes_between_members_as_percent_of_their_mean_size": null}, "RPBE against r²SCAN+rVV10": {"on_each_member's_sign": {"agree": 2, "disagree": 0}, "on_each_pair's_order": {"agree": 0, "disagree": 0, "too_close_to_tell": 1}, "mean_difference": -0.115, "mean_absolute_difference_as_percent_of_the_mean_size": 19.7, "mean_absolute_difference_in_changes_between_members_as_percent_of_their_mean_size": null}}}, {"quantity": "the saddle's energy from the gas, in eV", "methods_and_checks": ["Plane-wave PAW DFT on slabs in the DFT code, with no zero-point terms. A learned potential proposed the structures, r²SCAN+rVV10 converged them, and any other method is a single point on those. This sort of step hasn't been checked against measurements. Where 17 of our saddles' energies from the gas were set against experiments, mostly for small molecules on silicon and metals, r²SCAN+rVV10 was off by 0.38 eV on average (70% of their mean size), and too low in 16. On the same structures the error was 0.30 eV (55%) in rev-vdW-DF2, 0.28 eV (51%) in RPBE. RPBE has no dispersion term, so can put a state that dispersion binds, as it does a large adsorbed molecule, far too high. The methods' agreement is therefore also counted without it. A value “on a cluster” is a hybrid's on the slab, corrected to the named method on a cluster that is cut from it, and so isn't independent of that hybrid's."], "members": [{"member": "α-cristobalite SiO₂(101) with 4.9 single silanols per nm²", "note": "Its radical was aimed by rule, with no wider search.", "r²SCAN+rVV10": 0.49, "CCSD(T) on a cluster": 0.89, "HSE06-D3(BJ)": 0.64, "rev-vdW-DF2": 0.31, "RPBE": 0.5, "ωB97M-V": 0.88}, {"member": "β-Si₃N₄(0001) with 6.0 NH₂ and 6.0 NH per nm²", "note": "Its own record lists a doubt. Its radical was aimed by rule, with no wider search.", "r²SCAN+rVV10": 0.48, "CCSD(T) on a cluster": 0.88, "HSE06-D3(BJ)": 0.63, "rev-vdW-DF2": 0.29, "RPBE": 0.44, "ωB97M-V": 0.88}], "agreement": {"margin": 0.03, "all methods but CCSD(T) on a cluster and RPBE": {"on_each_member's_sign": {"agree": 2, "disagree": 0}, "on_each_pair's_order": {"agree": 0, "disagree": 0, "too_close_to_tell": 1}}, "all methods": {"on_each_member's_sign": {"agree": 2, "disagree": 0}, "on_each_pair's_order": {"agree": 0, "disagree": 0, "too_close_to_tell": 1}}, "HSE06-D3(BJ) against r²SCAN+rVV10": {"on_each_member's_sign": {"agree": 2, "disagree": 0}, "on_each_pair's_order": {"agree": 0, "disagree": 0, "too_close_to_tell": 1}, "mean_difference": 0.15, "mean_absolute_difference_as_percent_of_the_mean_size": 30.9, "mean_absolute_difference_in_changes_between_members_as_percent_of_their_mean_size": null}, "rev-vdW-DF2 against r²SCAN+rVV10": {"on_each_member's_sign": {"agree": 2, "disagree": 0}, "on_each_pair's_order": {"agree": 0, "disagree": 0, "too_close_to_tell": 1}, "mean_difference": -0.185, "mean_absolute_difference_as_percent_of_the_mean_size": 38.1, "mean_absolute_difference_in_changes_between_members_as_percent_of_their_mean_size": null}, "ωB97M-V against r²SCAN+rVV10": {"on_each_member's_sign": {"agree": 2, "disagree": 0}, "on_each_pair's_order": {"agree": 0, "disagree": 0, "too_close_to_tell": 1}, "mean_difference": 0.395, "mean_absolute_difference_as_percent_of_the_mean_size": 81.4, "mean_absolute_difference_in_changes_between_members_as_percent_of_their_mean_size": null}, "CCSD(T) on a cluster against r²SCAN+rVV10": {"on_each_member's_sign": {"agree": 2, "disagree": 0}, "on_each_pair's_order": {"agree": 0, "disagree": 0, "too_close_to_tell": 1}, "mean_difference": 0.4, "mean_absolute_difference_as_percent_of_the_mean_size": 82.5, "mean_absolute_difference_in_changes_between_members_as_percent_of_their_mean_size": null}, "RPBE against r²SCAN+rVV10": {"on_each_member's_sign": {"agree": 2, "disagree": 0}, "on_each_pair's_order": {"agree": 0, "disagree": 0, "too_close_to_tell": 1}, "mean_difference": -0.015, "mean_absolute_difference_as_percent_of_the_mean_size": 5.2, "mean_absolute_difference_in_changes_between_members_as_percent_of_their_mean_size": null}}}, {"quantity": "the adsorption energy, in eV", "methods_and_checks": ["Plane-wave PAW DFT on slabs in the DFT code, with no zero-point terms. A learned potential proposed the structures, r²SCAN+rVV10 converged them, and any other method is a single point on those. This sort of step hasn't been checked against measurements. Where 17 of our saddles' energies from the gas were set against experiments, mostly for small molecules on silicon and metals, r²SCAN+rVV10 was off by 0.38 eV on average (70% of their mean size), and too low in 16. On the same structures the error was 0.30 eV (55%) in rev-vdW-DF2, 0.28 eV (51%) in RPBE. RPBE has no dispersion term, so can put a state that dispersion binds, as it does a large adsorbed molecule, far too high. The methods' agreement is therefore also counted without it. A value “on a cluster” is a hybrid's on the slab, corrected to the named method on a cluster that is cut from it, and so isn't independent of that hybrid's."], "members": [{"member": "α-cristobalite SiO₂(101) with 4.9 single silanols per nm²", "note": "Its radical was aimed by rule, with no wider search.", "r²SCAN+rVV10": -0.09, "CCSD(T) on a cluster": 0.01, "HSE06-D3(BJ)": -0.05, "rev-vdW-DF2": -0.08, "RPBE": 0.07, "ωB97M-V": 0.01}, {"member": "β-Si₃N₄(0001) with 6.0 NH₂ and 6.0 NH per nm²", "note": "Its own record lists a doubt. Its radical was aimed by rule, with no wider search.", "r²SCAN+rVV10": -0.11, "CCSD(T) on a cluster": 0.02, "HSE06-D3(BJ)": -0.03, "rev-vdW-DF2": -0.12, "RPBE": 0.11, "ωB97M-V": 0.04}], "agreement": {"margin": 0.03, "all methods but CCSD(T) on a cluster and RPBE": {"on_each_member's_sign": {"agree": 0, "disagree": 1, "too_close_to_tell": 1}, "on_each_pair's_order": {"agree": 0, "disagree": 0, "too_close_to_tell": 1}}, "all methods": {"on_each_member's_sign": {"agree": 0, "disagree": 2}, "on_each_pair's_order": {"agree": 0, "disagree": 1}}, "HSE06-D3(BJ) against r²SCAN+rVV10": {"on_each_member's_sign": {"agree": 1, "disagree": 0, "too_close_to_tell": 1}, "on_each_pair's_order": {"agree": 0, "disagree": 0, "too_close_to_tell": 1}, "mean_difference": 0.06, "mean_absolute_difference_as_percent_of_the_mean_size": 60.0, "mean_absolute_difference_in_changes_between_members_as_percent_of_their_mean_size": null}, "rev-vdW-DF2 against r²SCAN+rVV10": {"on_each_member's_sign": {"agree": 2, "disagree": 0}, "on_each_pair's_order": {"agree": 0, "disagree": 0, "too_close_to_tell": 1}, "mean_difference": 0.0, "mean_absolute_difference_as_percent_of_the_mean_size": 10.0, "mean_absolute_difference_in_changes_between_members_as_percent_of_their_mean_size": null}, "ωB97M-V against r²SCAN+rVV10": {"on_each_member's_sign": {"agree": 0, "disagree": 1, "too_close_to_tell": 1}, "on_each_pair's_order": {"agree": 0, "disagree": 0, "too_close_to_tell": 1}, "mean_difference": 0.125, "mean_absolute_difference_as_percent_of_the_mean_size": 125.0, "mean_absolute_difference_in_changes_between_members_as_percent_of_their_mean_size": null}, "CCSD(T) on a cluster against r²SCAN+rVV10": {"on_each_member's_sign": {"agree": 0, "disagree": 0, "too_close_to_tell": 2}, "on_each_pair's_order": {"agree": 0, "disagree": 0, "too_close_to_tell": 1}, "mean_difference": 0.115, "mean_absolute_difference_as_percent_of_the_mean_size": 115.0, "mean_absolute_difference_in_changes_between_members_as_percent_of_their_mean_size": null}, "RPBE against r²SCAN+rVV10": {"on_each_member's_sign": {"agree": 0, "disagree": 2}, "on_each_pair's_order": {"agree": 0, "disagree": 0, "too_close_to_tell": 1}, "mean_difference": 0.19, "mean_absolute_difference_as_percent_of_the_mean_size": 190.0, "mean_absolute_difference_in_changes_between_members_as_percent_of_their_mean_size": null}}}, {"quantity": "the reaction energy, in eV", "methods_and_checks": ["Plane-wave PAW DFT on slabs in the DFT code, with no zero-point terms. A learned potential proposed the structures, r²SCAN+rVV10 converged them, and any other method is a single point on those. This sort of step hasn't been checked against measurements. Where 17 of our saddles' energies from the gas were set against experiments, mostly for small molecules on silicon and metals, r²SCAN+rVV10 was off by 0.38 eV on average (70% of their mean size), and too low in 16. On the same structures the error was 0.30 eV (55%) in rev-vdW-DF2, 0.28 eV (51%) in RPBE. RPBE has no dispersion term, so can put a state that dispersion binds, as it does a large adsorbed molecule, far too high. The methods' agreement is therefore also counted without it. A value “on a cluster” is a hybrid's on the slab, corrected to the named method on a cluster that is cut from it, and so isn't independent of that hybrid's."], "members": [{"member": "α-cristobalite SiO₂(101) with 4.9 single silanols per nm²", "note": "Its radical was aimed by rule, with no wider search.", "r²SCAN+rVV10": 0.26, "CCSD(T) on a cluster": 0.35, "HSE06-D3(BJ)": 0.31, "rev-vdW-DF2": 0.06, "RPBE": -0.07, "ωB97M-V": 0.4}, {"member": "β-Si₃N₄(0001) with 6.0 NH₂ and 6.0 NH per nm²", "note": "Its own record lists a doubt. Its radical was aimed by rule, with no wider search.", "r²SCAN+rVV10": 0.22, "CCSD(T) on a cluster": 0.31, "HSE06-D3(BJ)": 0.27, "rev-vdW-DF2": 0.02, "RPBE": -0.22, "ωB97M-V": 0.38}], "agreement": {"margin": 0.03, "all methods but CCSD(T) on a cluster and RPBE": {"on_each_member's_sign": {"agree": 1, "disagree": 0, "too_close_to_tell": 1}, "on_each_pair's_order": {"agree": 0, "disagree": 0, "too_close_to_tell": 1}}, "all methods": {"on_each_member's_sign": {"agree": 0, "disagree": 2}, "on_each_pair's_order": {"agree": 0, "disagree": 0, "too_close_to_tell": 1}}, "HSE06-D3(BJ) against r²SCAN+rVV10": {"on_each_member's_sign": {"agree": 2, "disagree": 0}, "on_each_pair's_order": {"agree": 1, "disagree": 0}, "mean_difference": 0.05, "mean_absolute_difference_as_percent_of_the_mean_size": 20.8, "mean_absolute_difference_in_changes_between_members_as_percent_of_their_mean_size": 0.0}, "rev-vdW-DF2 against r²SCAN+rVV10": {"on_each_member's_sign": {"agree": 1, "disagree": 0, "too_close_to_tell": 1}, "on_each_pair's_order": {"agree": 1, "disagree": 0}, "mean_difference": -0.2, "mean_absolute_difference_as_percent_of_the_mean_size": 83.3, "mean_absolute_difference_in_changes_between_members_as_percent_of_their_mean_size": 0.0}, "ωB97M-V against r²SCAN+rVV10": {"on_each_member's_sign": {"agree": 2, "disagree": 0}, "on_each_pair's_order": {"agree": 0, "disagree": 0, "too_close_to_tell": 1}, "mean_difference": 0.15, "mean_absolute_difference_as_percent_of_the_mean_size": 62.5, "mean_absolute_difference_in_changes_between_members_as_percent_of_their_mean_size": 50.0}, "CCSD(T) on a cluster against r²SCAN+rVV10": {"on_each_member's_sign": {"agree": 2, "disagree": 0}, "on_each_pair's_order": {"agree": 1, "disagree": 0}, "mean_difference": 0.09, "mean_absolute_difference_as_percent_of_the_mean_size": 37.5, "mean_absolute_difference_in_changes_between_members_as_percent_of_their_mean_size": 0.0}, "RPBE against r²SCAN+rVV10": {"on_each_member's_sign": {"agree": 0, "disagree": 2}, "on_each_pair's_order": {"agree": 1, "disagree": 0}, "mean_difference": -0.385, "mean_absolute_difference_as_percent_of_the_mean_size": 160.4, "mean_absolute_difference_in_changes_between_members_as_percent_of_their_mean_size": 275.0}}}]}